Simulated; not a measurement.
{"formula": "Cs(NH3)NH2", "space_group": "Pnma", "property": "point defect", "of": {"defect": "S on N's site", "site": ["N", "4c", 0.4945, 0.25, 0.7398]}, "method": {"name": "r²SCAN supercell at one k-point, searched from several starting structures in PBEsol, corrected for its size, and set against HSE06's band edges", "program": "VASP 6.6.1, with our DFT code for the band edges and the permittivity, and pydefect 0.10.1 for the correction"}, "notes": ["Charges from +1 to −1 were calculated, in a supercell of 128 atoms whose images lie 12.2 Å apart. There, at one mean-value k-point, away from Γ, VASP relaxed nine defect structures with PBEsol, and then, with r²SCAN, the best at each charge that the defect held. A relaxation stops, often at its first step in the second functional, once it is predicted to gain under 4 meV more in the first or 8 meV in the second, and that gain is counted. One that runs out of steps may have up to 50 meV left. The size correction (after Kumagai and Oba) uses a static permittivity of 5.5 to 9.7 by axis. Of two sites it is on the one that is lowest at a charge of +1, by 0.07 eV in PBEsol. Its other charges were started only there, and on another site its levels may differ.", "Only the nearest neighbours are listed, so longer bonds may be left out.", "The remaining notes are on the crystal's structure and ground state.", "The gap in r²SCAN is typically 20 to 30% too narrow, by our tests."], "caution": "Some of these results are doubtful; see the notes after them.", "values": {"stable_charges": null, "transition_levels": null, "formation_energy_with_fermi_level_at_valence_band_top_eV": null, "formation_energy_with_fermi_level_in_mid_gap_eV": null}, "structure": {"cell": {"a": 7.167, "b": 5.336, "c": 9.915}, "sites": [["Cs", "4c", 0.2205, 0.25, 0.071], ["N", "4c", 0.1426, 0.25, 0.376], ["N", "4c", 0.4945, 0.25, 0.7398], ["H", "4c", 0.1252, 0.25, 0.4784], ["H", "4c", 0.1362, 0.25, 0.756], ["H", "4c", 0.2849, 0.25, 0.3667], ["H", "8d", 0.0488, 0.5933, 0.2928]], "relaxed_in": "r²SCAN", "starting_structure": "a calculated one from the Materials Project"}, "ground_state": {"method": "r²SCAN", "program": "our DFT code", "energy_above_hull_meV_per_atom": 0, "magnetic_order": "none"}, "notes_on_the_results": {"notes": ["The band edges are HSE06's, by our DFT code, 3.9 eV apart. Aligned by the mean electrostatic potential, HSE06's valence-band top lies 0.62 eV below r²SCAN's, and its conduction-band bottom 0.17 eV above r²SCAN's, whose gap is 3.14 eV with the supercell's settings. Unless it is said below, a deep level stays put while those edges move, so its depth changes by that edge's shift.", "The defect's levels aren't settled, since at a charge of −1 the whole cell rearranged. Started from the same rearrangement, the perfect supercell gains nothing that matters in PBEsol, so the rearrangement is the defect's own, and reaches too far for this cell.", "The study goes on without counting those runs of the defect, so none of the numbers below is settled. That leaves no calculated state at a charge of −1, though one there may be stable. It may lie far lower, so any formation energy below may be far too high, and any charge beyond those that were calculated is a guess. As the Fermi level rises through the gap, the defect's charge goes from +1 to 0. (+1/0) is shallow: no deeper state of its electron was found, and a hydrogen-like model with a calculated band mass of 0.42 free-electron masses binds it by roughly 0.12 eV.", "At a charge of +1, it has 1 H at 1.34 Å, where N had 3 H at 1.03 Å (of which 2 H are now 2.36 Å away), and 2 H atoms have moved 1.4 Å away from the defect's site.", "Formation energy, not settled: 0.73 eV with the Fermi level in mid-gap (−1.23 eV at the valence-band top and 2.58 eV at the conduction-band bottom), with chemical potentials, counted from the elements at 0 K, of −2.83 eV for S and −0.85 eV for N, in equilibrium with solid Cs₃(NH₃)₂(NH₂)₃ (structure by analogy), solid Cs₂S from the Materials Project and solid Cs₃(NH₃)₄H₃ (structure by analogy). By these energies the crystal can't form from H₂ and N₂ at 1000 K and 1 bar (−0.71 eV for H and −1.03 eV for N), so the growth that needs the least of those gases is taken, whether or not it is the best. Where the energy is below zero, the defect would form until it had moved the Fermi level.", "At a charge of −1 at least one starting structure didn't settle, or rearranged the whole cell, and is left out.", "These further numbers aren't settled. A state at a charge of −1 isn't counted, since the whole cell rearranged. If it is counted, then by r²SCAN's own states, at +1 and −1, (+1/−1) lies 0.94 eV below the conduction-band bottom.", "The remaining notes are on the crystal's structure and ground state.", "Learned potentials relaxed some other structures of this formula and put them higher, and DFT didn't calculate them, so one may still be lower."], "on_the_method": {"known_error": "Twenty donors' levels were 0.15 eV from measured ones on average, but the seven deeper than 0.1 eV were 0.4 off and the worst 1.4; formation energies were 0.5 eV off for Schottky and Frenkel pairs, nearly all in halides, and a like calculation of neutral oxygen vacancies was 0.8 eV off."}}, "run_times": {"this_property": ["Our DFT code, r²SCAN single point (32 atoms, 36 k-points): 10 s on 4 vCPUs (Intel Xeon).", "Our DFT code, HSE06 single point with band energies (32 atoms, 18 k-points, bands at 2 k-points): 38 s on 16 vCPUs (AMD EPYC).", "Our DFT code, r²SCAN single point with band energies (32 atoms, 64 k-points, bands at 4 k-points): 4 s on 16 vCPUs (AMD EPYC).", "Our DFT code, r²SCAN DFPT Γ-point phonons, permittivity and Born charges with their ground state (32 atoms, 36 k-points, further k-points of its own for the field's response): 45 s on 16 vCPUs (AMD EPYC).", "pydefect, finite-size charge corrections, 12 runs: 2 to 3 s each on 4 vCPUs, summing to 27 s.", "Its runs, timed or not, include those on the perfect crystal, and any on an element, but not those behind its hull of competing phases."]}}